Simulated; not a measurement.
{"formula": "La3YP4", "space_group": "P2/c", "property": "electric field gradients and quadrupole couplings", "method": {"name": "r²SCAN+rVV10", "program": "dft", "known_error": "In our tests on 74 crystals, 83 quadrupole couplings of various elements lay typically 10% from the measured ones, and within 25% four times in five, though small ones can be far off."}, "notes": ["The gradients are for atoms at rest. Vzz is the tensor's principal value of largest size. A coupling is the size of eQVzz/h, for the isotope's tabulated quadrupole moment Q (Stone, IAEA, INDC(NDS)-0833, 2021). A site's number counts its element's sites in the structure's order."], "caution": "Some of these results are doubtful; see the notes after them.", "structure": {"cell": {"a": 7.296, "b": 8.43, "c": 7.297, "beta": 109.49}, "sites": [["La", "2e", 0, 0.1234, 0.25], ["La", "2e", 0, 0.6272, 0.25], ["La", "2f", 0.5, 0.373, 0.25], ["Y", "2f", 0.5, 0.8769, 0.25], ["P", "4g", 0.2538, 0.3697, 0.5055], ["P", "4g", 0.2601, 0.1197, 0.9992]], "relaxed_in": "r²SCAN+rVV10", "starting_structure": "a calculated one from the Alexandria database"}, "values": {"sites": {"La1": {"Vzz_1e21_V_per_m2": 3.9, "asymmetry": 0.11, "Vzz_axis": "towards a neighbouring P", "isotope": "139La", "quadrupole_coupling_size_MHz": 19.4, "highest_NQR_line_MHz": 4.15}, "La2": {"Vzz_1e21_V_per_m2": -4.02, "asymmetry": 0.03, "Vzz_axis": "towards a neighbouring P", "isotope": "139La", "quadrupole_coupling_size_MHz": 20.0, "highest_NQR_line_MHz": 4.29}, "La3": {"Vzz_1e21_V_per_m2": -0.29, "asymmetry": 0.86, "Vzz_axis": "along b", "isotope": "139La", "quadrupole_coupling_size_MHz": 1.42, "highest_NQR_line_MHz": 0.281}, "Y": {"Vzz_1e21_V_per_m2": -0.07, "asymmetry": 0.51}, "P1": {"Vzz_1e21_V_per_m2": 1.06, "asymmetry": 0.22}, "P2": {"Vzz_1e21_V_per_m2": -1.02, "asymmetry": 0.21}}}, "ground_state": {"method": "r²SCAN+rVV10", "program": "dft", "energy_above_hull_meV_per_atom": 19, "magnetic_order": "none"}, "notes_on_the_results": {"notes": ["At Y, P1 and P2, a coarser mesh of k-points may change the gradient by up to a quarter, or by 0.04 × 10²¹ V/m² where it is small.", "Where the asymmetry is near 1, Vzz's sign and axis say little.", "The remaining notes are on the crystal's structure and ground state.", "The ground state's bands, in r²SCAN+rVV10, touch or overlap only slightly, and that functional can close a real gap."]}, "run_times": {"this_property": ["r²SCAN+rVV10 single point with electric field gradients, 2 runs (16 atoms): 17 s (210 k-points) and 28 s (480 k-points) on 16 vCPUs (AMD EPYC)."]}}